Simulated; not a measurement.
{"formula": "BiScTe3", "space_group": "R3m", "property": "point defect", "of": {"defect": "Sn on Bi's site"}, "method": {"name": "HSE06 supercell at one k-point, with the atoms held where r²SCAN+rVV10 left them after a search in PBEsol, and corrected for its size", "program": "VASP 6.6.1, with our DFT code for the band gap and the permittivities, and pydefect 0.10.1 for the correction", "known_error": "Twenty donors' levels were 0.13 eV from measured ones on average, but the eight deeper than 0.1 eV were 0.3 off and the worst 1.2."}, "notes": ["Charges from +1 to −1 were calculated, in a supercell of 50 atoms whose images lie 11.2 Å apart. There, at one mean-value k-point, away from Γ, VASP relaxed eight defect structures with PBEsol, and then, with r²SCAN+rVV10, the best at each charge that the defect held. A relaxation stops, often at its first step in the second functional, once it is predicted to gain under 4 meV more in the first or 8 meV in the second, and that gain is counted. One that runs out of steps may have up to 50 meV left. The size correction (after Kumagai and Oba) uses a static permittivity of 17 to 43 by axis.", "Only the nearest neighbours are listed, so longer bonds may be left out.", "A shallow level's depth isn't the hybrid's own, since the model takes its mass and permittivity from the study in r²SCAN.", "The remaining notes are on the crystal's structure and ground state.", "Without spin–orbit coupling, the gap in r²SCAN+rVV10 of a compound of Pb, Bi or Po can be far wider than the real one, as it is in PbTe and Bi₂Te₃.", "With spin–orbit coupling a gap in r²SCAN+rVV10 is usually too narrow, so it needn't be nearer the real one than the gap without."], "values": {"host_band_gap_eV": 1.29, "stable_charges": [0, -1], "transition_levels": [{"charges": "0/-1", "above_valence_band_eV": 0.0, "below_conduction_band_eV": 1.29, "kind": "shallow acceptor"}]}, "structure": {"cell": {"a": 4.248, "c": 30.965}, "sites": [["Bi", "3a", 0, 0, 0], ["Sc", "3a", 0, 0, 0.2038], ["Te", "3a", 0, 0, 0.3895], ["Te", "3a", 0, 0, 0.5946], ["Te", "3a", 0, 0, 0.8221]], "relaxed_in": "r²SCAN+rVV10", "starting_structure": "a calculated one, made by putting other elements into a structure from the Materials Project or the Crystallography Open Database and relaxing it with the learned potential PET-OMat"}, "ground_state": {"method": "r²SCAN+rVV10", "program": "our DFT code", "energy_above_hull_meV_per_atom": 23, "magnetic_order": "none"}, "notes_on_the_results": {"notes": ["VASP then ran HSE06 on two of the defect's structures and on the perfect cell, with the atoms held. Those are the states that were stable in r²SCAN or might become so, and the hybrid hasn't tested any other charge. The valence-band top is the perfect cell's highest level, moved by r²SCAN's step from its k-point to the true top, and the gap of 1.3 eV is HSE06's by our DFT code. Spin–orbit coupling is left out, and may narrow that gap by up to about 1 eV.", "As the Fermi level rises through the gap, the defect's charge goes from 0 to −1. (0/−1) is shallow: no deeper state of its hole was found, and a hydrogen-like model with a calculated band mass of 0.59 free-electron masses binds it by under 0.01 eV. No positive state was found to be stable in the gap.", "Counting from the valence-band top, the study from r²SCAN+rVV10's energies, in the same gap, has (0/−1) shallow, under 0.01 eV from the valence-band top by a hydrogen-like model.", "At a charge of −1, it has 6 Te at 3.00 to 3.31 Å, where Bi had 6 Te at 3.01 to 3.32 Å."]}, "run_times": {"this_property": ["Our DFT code, r²SCAN single point, 2 runs (5 atoms): 5 s (64 k-points) and 17 s (338 k-points) on 4 vCPUs (Intel Xeon).", "Our DFT code, r²SCAN single point with band energies, 5 runs (5 atoms): from 4 s (121 k-points, bands at 4 k-points) to 8 s (64 k-points, bands at 49 k-points) on 4 vCPUs, summing to 30 s.", "Our DFT code, HSE06 single point with band energies (5 atoms, 100 k-points, bands at 3 k-points): 93 s on 16 vCPUs (AMD EPYC).", "Our DFT code, r²SCAN DFPT Γ-point phonons, permittivity and Born charges with their ground state (5 atoms, 169 k-points, further k-points of its own for the field's response): 38 s on 16 vCPUs (AMD EPYC).", "pydefect, finite-size charge corrections, 8 runs: 2 to 3 s each on 4 vCPUs, summing to 19 s.", "Its runs, timed or not, include those on the perfect crystal, and the semilocal search for the defect's structures."]}}